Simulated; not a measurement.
{"material": "amorphous Si₆₃Ge₂₅Zr₁₂ oxide", "nominal_atomic_percent": {"Ge": 8.33, "O": 66.67, "Si": 21.0, "Zr": 4.0}, "how_its_cells_were_made": "The learned potential PET-MAD-S 1.6 cooled 6 melts of about 100 atoms (starting temperature 4100 to 4300 K) at 91 to 95 K/ps, with its pressure corrected to DFT's, to 45% of their starting temperature, and then to 300 K in a few ps. VASP, in r²SCAN+rVV10 without spin, then relaxed each glass's atoms and volume at 0 K. Springs kept the hot anions from pairing. So fast a quench leaves more disorder than a real glass has, and the composition may really crystallise or unmix.", "cell": "Number 1 of 6. One cell's values scatter about the glass's.", "atoms_in_the_cell": {"Ge": 8, "O": 66, "Si": 21, "Zr": 4}, "structure": {"method": "A learned potential's quench, last relaxed in r²SCAN+rVV10 by our DFT code.", "cubic_cell_side_angstrom": 11.409, "positions_angstrom": {"Ge": [[1.55, 6.59, 4.36], [3.14, 9.55, 8.32], [9.83, 5.64, 9.56], [0.23, 2.27, 8.09], [6.88, 1.55, 6.42], [10.28, 10.26, 4.52], [4.26, 10.95, 3.56], [8.74, 5.92, 2.29]], "O": [[0.23, 5.56, 9.86], [6.49, 0.73, 0.32], [3.24, 11.02, 4.96], [0.44, 3.63, 0.43], [4.39, 7.08, 7.09], [9.25, 7.58, 6.12], [8.1, 0.67, 2.36], [6.09, 4.06, 4.43], [0.03, 9.63, 9.55], [7.22, 5.1, 2.28], [0.11, 7.04, 5.25], [6.37, 2.54, 2.31], [2.63, 5.79, 5.46], [0.29, 11.21, 4.18], [2.56, 5.48, 8.06], [9.32, 11.4, 9.58], [2.19, 1.79, 0.52], [2.28, 8.12, 3.92], [7.81, 2.19, 9.45], [4.13, 6.81, 2.55], [1.78, 9.31, 7.17], [3.98, 11.37, 11.35], [0.43, 3.98, 7.74], [8.65, 7.55, 1.6], [10.9, 10.01, 6.19], [5.15, 6.0, 0.25], [5.27, 0.88, 6.6], [4.7, 4.63, 6.53], [4.75, 2.44, 10.78], [1.0, 5.68, 3.02], [8.93, 5.91, 8.08], [8.6, 10.68, 4.49], [1.6, 10.74, 0.86], [9.95, 1.96, 7.89], [7.21, 5.71, 6.14], [7.07, 4.64, 10.45], [7.0, 7.91, 7.36], [9.54, 4.01, 10.03], [1.03, 1.28, 6.89], [2.63, 5.42, 0.78], [4.86, 9.2, 8.28], [2.43, 3.6, 10.06], [9.25, 6.14, 3.95], [2.38, 8.16, 1.25], [5.99, 11.11, 3.79], [2.61, 8.88, 9.82], [7.47, 1.57, 4.8], [9.38, 8.92, 8.5], [5.43, 0.44, 9.25], [9.43, 9.37, 11.23], [8.25, 2.7, 0.53], [4.73, 4.63, 9.38], [7.86, 0.55, 7.43], [3.88, 2.35, 8.3], [5.89, 6.88, 9.36], [10.16, 8.67, 3.8], [9.13, 6.86, 10.54], [4.22, 9.42, 2.74], [11.25, 7.61, 0.52], [6.86, 3.23, 6.86], [0.6, 1.85, 9.75], [10.01, 5.23, 1.39], [0.3, 6.72, 7.75], [3.19, 11.28, 7.93], [4.64, 4.36, 2.23], [3.5, 0.64, 2.44]], "Si": [[10.02, 7.32, 4.69], [5.19, 0.87, 10.79], [3.25, 8.16, 2.6], [1.36, 2.71, 10.92], [5.54, 7.74, 8.04], [6.1, 4.05, 2.82], [0.98, 5.38, 8.35], [4.08, 5.64, 1.41], [6.22, 4.44, 5.98], [8.76, 1.17, 8.62], [7.32, 1.67, 1.35], [3.55, 5.73, 6.78], [5.74, 5.54, 10.25], [9.62, 7.83, 0.33], [9.81, 9.88, 9.73], [7.51, 0.27, 3.83], [4.48, 0.87, 8.0], [2.8, 0.4, 0.99], [8.09, 6.77, 6.99], [8.12, 3.4, 10.48], [3.94, 3.26, 9.63]], "Zr": [[1.32, 9.07, 11.3], [11.14, 8.58, 7.59], [1.48, 11.07, 5.87], [0.62, 5.48, 1.07]]}}, "density": {"method": "The volume that VASP's r²SCAN+rVV10 gave after the learned potential's quench.", "known_error": "It was 4% from the measured density (root mean square) in 45 oxide glasses and dense films.", "g_per_cm3": 2.9}, "thermal_conductivity": {"method": "Calculated by the harmonic theory of Allen and Feldman, in r²SCAN+rVV10 without spin, by our plane-wave PAW DFT code. That relaxed the cell's atoms again at its volume, to 0.003 eV/Å, and found its force constants by perturbation theory, at 500 eV and Γ. They were interpolated to 4×4×4 wavevectors, with the long-ranged forces of the Born charges. A mode's diffusivity sums its couplings to the others by the heat flux, and we gave that sum's delta function a Gaussian's standard deviation of 1.4 meV, which is four spacings of the lower half of the modes. The modes have Bose–Einstein statistics, and the structure is frozen at every temperature. Anharmonicity, the long free paths of sound waves, any electrons' heat and a film's interfaces are left out.", "known_error": "It usually reads low, and it failed its check on films. For about 55 bulk oxide glasses at room temperature, it gave a median 0.8 of the measured value, and 0.65 to 1.1 for eight in ten. About a quarter of those were measured as diffusivities, which we multiplied by our own heat capacities. For 19 oxide and nitride films the median was 0.8 too, but that range was 0.5 to 1.6, and it predicted the changes between one laboratory's films no better than assuming none. In–Zn and In–Ga–Zn oxides read 0.45 to 0.75, and no oxide of Hf or Zr could be checked. Other temperatures are nearly unchecked, and the cold values can be much lower still, as Si₃N₄'s was at 100 K.", "at_300_k_w_per_m_k": 0.682, "along_x_y_and_z_at_300_k_w_per_m_k": [0.714, 0.652, 0.68], "by_temperature_w_per_m_k": {"100 K": 0.382, "150 K": 0.505, "200 K": 0.585, "250 K": 0.64, "300 K": 0.682, "400 K": 0.74, "500 K": 0.777, "600 K": 0.802}}, "dielectric_response": {"method": "Perturbation theory in r²SCAN+rVV10 by our DFT code, on a shifted 2×2×2 mesh, with the ions' part from the harmonic modes at Γ. One soft mode can dominate that part in a cell.", "known_error": "These weren't themselves checked against measurements. In 356 oxide cells both constants were a median 2% above those of a method in VASP, whose static constant erred by about 25% against measured oxides. That one was 1.6 to 1.8 times too high for five of nine films with much La or Zr, and only 0.4 to 0.6 of the four highest measured constants, those of Nb₂O₅, SrTa₂O₆, LaLuO₃ and a bismuth borate.", "electronic_dielectric_constant": 2.47, "static_dielectric_constant": 5.49, "mean_born_charges_e": {"Ge": 3.35, "O": -1.72, "Si": 3.31, "Zr": 4.32}}, "run_times": ["r²SCAN+rVV10 relaxation, perturbation theory with a field and Allen–Feldman sums in our DFT code (99 atoms): 499 s on 16 vCPUs (AMD EPYC)."]}